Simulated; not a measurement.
{"formula": "MnFe2CoP2", "space_group": "Pmc2_1", "property": "electric field gradients and quadrupole couplings", "method": {"name": "r²SCAN", "program": "dft", "known_error": "In our tests on 74 crystals, none a known magnet or with a U, 83 quadrupole couplings lay typically 10% from the measured ones, but small ones can be far off, and in four salts with nearly degenerate d orbitals Fe's Mössbauer splittings were mostly 1.6 to 3 times too large."}, "notes": ["The gradients are for atoms at rest. Vzz is the tensor's principal value of largest size. A coupling is the size of eQVzz/h, for the isotope's tabulated quadrupole moment Q (Stone, IAEA, INDC(NDS)-0833, 2021). A site's number counts its element's sites in the structure's order.", "The gradients are those of the magnetic state, whose order, uneven filling of the orbitals or slight distortion can give a site a gradient or an asymmetry that the structure's symmetry forbids. Where it makes a site's atoms differ, the largest is given. An NQR line leaves out the hyperfine field of that order, which would split it.", "The remaining notes are on the crystal's structure and ground state.", "r²SCAN can give a metal moments that are too large, or that the real one lacks, and can choose the wrong order."], "caution": "Some of these results are doubtful; see the notes after them.", "values": {"sites": {"Mn": {"Vzz_1e21_V_per_m2": -1.47, "asymmetry": 0.42, "isotope": "55Mn", "quadrupole_coupling_size_MHz": 11.7, "highest_NQR_line_MHz": 3.4}, "Fe1": {"Vzz_1e21_V_per_m2": -0.77, "asymmetry": 0.95}, "Fe2": {"Vzz_1e21_V_per_m2": -6.21, "asymmetry": 0.25}, "Co": {"Vzz_1e21_V_per_m2": 1.07, "asymmetry": 0.0, "Vzz_axis": "at 12° to its shortest bond (to P)", "isotope": "59Co", "quadrupole_coupling_size_MHz": 10.9, "highest_NQR_line_MHz": 2.33}, "P1": {"Vzz_1e21_V_per_m2": 3.3, "asymmetry": 0.43}, "P2": {"Vzz_1e21_V_per_m2": -2.46, "asymmetry": 0.62}}}, "structure": {"cell": {"a": 3.437, "b": 6.572, "c": 5.936}, "sites": [["Mn", "2a", 0, 0.0848, 0], ["Fe", "2b", 0.5, 0.1872, 0.3345], ["Fe", "2b", 0.5, 0.4168, 0.9493], ["Co", "2a", 0, 0.3179, 0.6212], ["P", "2a", 0, 0.3758, 0.2509], ["P", "2b", 0.5, 0.1235, 0.7038]], "relaxed_in": "r²SCAN", "starting_structure": "a calculated one, made by putting other elements into a structure from the Materials Project or the Crystallography Open Database and relaxing it with the learned potential PET-OMat"}, "ground_state": {"method": "r²SCAN", "program": "dft", "energy_above_hull_meV_per_atom": 0, "magnetic_order": "ferromagnetic"}, "notes_on_the_results": {"notes": ["Among the atoms of Co, Vzz lies along 2 different directions.", "By Löwdin's projections, Co's d orbitals hold 8.06 electrons, and dxy + dx²−y² − (dxz + dyz)/2 − dz² is +0.09, with z along the axis of Vzz. These counts move charge from anions to cations, so they compare only between sites with like neighbours, and to about 0.03 electron. A positive imbalance makes Vzz more positive, but uneven p orbitals, which aren't counted, often outweigh it.", "At Mn, Fe1, Fe2, P1 and P2, a coarser mesh of k-points may change the gradient by up to a quarter, or by 0.04 × 10²¹ V/m² where it is small.", "Where the asymmetry is near 1, Vzz's sign and axis say little."]}, "run_times": {"this_property": ["r²SCAN single point with electric field gradients, 2 runs (12 atoms, spin-polarised): 85 s (660 k-points) and 2.2 min (1,440 k-points) on 16 vCPUs (AMD EPYC).", "r²SCAN single point (12 atoms, 660 k-points, spin-polarised): 82 s on 16 vCPUs (AMD EPYC).", "Together these used 80 vCPU-minutes."]}}